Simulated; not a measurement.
{"formula": "CsLiSrCl4", "space_group": "P2_1/m", "property": "effective masses", "method": {"name": "r²SCAN+rVV10 without spin–orbit coupling or phonons, as the bare bands' conductivity masses, averaged over each edge's carriers at 300 K", "program": "The DFT code and BoltzTraP2 26.3.1", "known_error": "In our tests against HSE06 with spin–orbit coupling, r²SCAN's mean masses were 8% off for the electrons of 12 semiconductors and 13% off for the holes of nine, which were mostly too light."}, "notes": ["A carrier's mass is the harmonic mean over directions.", "The distance to the next band is the least at one k-point, among the states within 0.1 eV of the edge.", "The remaining notes are on the crystal's structure and ground state.", "The gap of a halide in r²SCAN+rVV10 is typically 25 to 35% too narrow, by our tests."], "values": {"electron_mass_mₑ": 0.46, "electron_masses_by_direction_mₑ": {"along b": 0.41, "along c": 0.45, "normal to the bc plane": 0.55}, "electron_density_of_states_mass_mₑ": 0.46, "effective_density_of_conduction_states_at_300_K_per_cm3": 7.7e+18, "conduction_bottom_at": "Γ", "distance_to_the_next_conduction_band_eV": 0.87, "hole_mass_mₑ": 1.8, "hole_masses_by_direction_mₑ": {"along b": 0.64, "at 2° from a": 9.6, "at 2° from the normal to the ab plane": 38}, "hole_density_of_states_mass_mₑ": 3.8, "effective_density_of_valence_states_at_300_K_per_cm3": 1.9e+20, "valence_top_at": "Γ", "distance_to_the_next_valence_band_eV": 0.02}, "structure": {"cell": {"a": 6.636, "b": 6.883, "c": 9.343, "beta": 110.74}, "sites": [["Cs", "2e", 0.2382, 0.25, 0.4377], ["Li", "2e", 0.7099, 0.25, 0.8154], ["Sr", "2e", 0.2731, 0.25, 0.95], ["Cl", "2e", 0.9059, 0.25, 0.6584], ["Cl", "2e", 0.9265, 0.25, 0.0679], ["Cl", "4f", 0.4753, -0.005, 0.7878]], "relaxed_in": "r²SCAN+rVV10", "starting_structure": "a calculated one from the Alexandria database"}, "ground_state": {"method": "r²SCAN+rVV10", "program": "dft", "energy_above_hull_meV_per_atom": 28, "magnetic_order": "none"}, "run_times": {"this_property": ["r²SCAN+rVV10 single point with band energies, 5 runs (14 atoms, 24 k-points): from 5 s (bands at 48 k-points) to 19 s (bands at 320 k-points) on 16 vCPUs, summing to 74 s.", "BoltzTraP2, band interpolation and Boltzmann transport (14 atoms, 6 bands, 438 irreducible k-points): 6 s on 4 vCPUs (AMD EPYC).", "Together these used 20 vCPU-minutes."]}}